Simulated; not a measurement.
{"formula": "GaHf4S8", "space_group": "R-3m", "property": "relaxed structure and formation energy", "method": {"name": "r²SCAN", "program": "dft", "known_error": "On compounds other than oxides and halides in our tests, it missed measured formation enthalpies by 0.06 eV per atom and volumes by 1.6% on average. Its competing phases and elements may have used any of our builds. Put on one zero, their energies agreed within 0.13 meV per atom in nine of ten, but about one magnetic run in fifty ended in another state."}, "notes": ["A learned potential took the relaxation's first steps, and DFT finished it. No distortion of lower symmetry was looked for, except any that an order of spins or orbitals brings, so the crystal may be unstable against one.", "The values with spin–orbit coupling rest on a further run, with no atom moved. All the others leave it out.", "The hull is built from a list of measured and predicted phases of these elements, in the same method. Most of those were relaxed by a learned potential and then loosely by DFT, which in a few left the potential's cell as it was.", "In our tests the cohesive energies of 22 transition metals missed by 0.4 eV per atom on average, and a compound carries its elements' errors in proportion.", "The states at the Fermi level are averaged over about 0.1 eV.", "A label such as Hf1 counts that element's sites, in the structure's order."], "caution": "Some of these results are doubtful; see the notes after them.", "values": {"formation_energy_eV_per_atom": -1.609, "energy_above_hull_meV_per_atom": 57, "cohesive_energy_eV_per_atom": 5.6, "band_gap_eV": 0.0, "states_at_fermi_level_per_eV_per_atom": 0.32, "unenhanced_sommerfeld_coefficient_mJ_per_K2_per_mol_of_atoms": 0.74, "density_g_per_cm3": 5.44, "volume_Å3_per_atom": 24.42, "magnetic_order": "none", "formation_energy_with_spin_orbit_eV_per_atom": -1.606, "band_gap_with_spin_orbit_eV": 0.0, "states_at_fermi_level_with_spin_orbit_per_eV_per_atom": 0.32, "dimensions_of_bonding": 3, "is_polar": false, "nearest_neighbours_Å": {"Hf–S": 2.54, "Ga–S": 2.91}, "neighbours": {"Ga": "6 S at 2.91 Å [GaS₆ octahedron, angles 77 to 103°]", "Hf1": "6 S at 2.56 Å [HfS₆ octahedron]", "Hf2": "6 S (2 at 2.54 and 4 at 2.56 Å) [HfS₆ octahedron]", "S1": "3 Hf at 2.54 Å", "S2": "3 Hf at 2.56 Å and 1 Ga at 2.91 Å"}, "shortest_distances_of_other_pairs_Å": {"Hf–Hf": 3.62}, "lowest_mixture_of_other_formulas": [{"formula": "HfS2", "space_group": "P-3m1", "share_of_atoms": 0.923, "formation_energy_eV_per_atom": -1.804, "structure_is_from": "the Materials Project"}, {"formula": "Ga", "share_of_atoms": 0.077}], "energy_above_that_mixture_meV_per_atom": 57}, "structure": {"cell": {"a": 7.23, "c": 21.034}, "sites": [["Ga", "3a", 0, 0, 0], ["Hf", "3b", 0, 0, 0.5], ["Hf", "9d", 0.5, 0, 0.5], ["S", "6c", 0, 0, 0.2355], ["S", "18h", 0.1667, 0.8333, 0.5704]], "relaxed_in": "r²SCAN", "before_relaxation": {"source": "a calculated one from the Alexandria database", "space_group": "R-3m", "cell": {"a": 7.228, "c": 21.492}, "sites": [["Ga", "3a", 0, 0, 0], ["Hf", "3b", 0, 0, 0.5], ["Hf", "9d", 0.5, 0, 0.5], ["S", "6c", 0, 0, 0.2347], ["S", "18h", 0.1666, 0.8334, 0.5694]]}}, "notes_on_the_results": {"notes": ["Through its 6 S, Ga shares edges with 6 Hf, and corners with 6 Hf. Through its 6 S, Hf1 shares edges with 6 Hf, and corners with 6 Ga. Through its 6 S, Hf2 shares edges with 2 Ga and 6 Hf.", "The formation energy is relative to α-Ga, hcp Hf and orthorhombic S₈.", "Learned potentials relaxed some other structures of this formula and put them higher, and DFT didn't calculate them, so one may still be lower. The nearest is in space group F-43m, and is estimated to lie about 30 meV per atom higher.", "The relaxed crystal is itself among the listed phases, one from Alexandria.", "No lower state came from starting with parallel spins.", "Its Fermi level lies about 0.4 eV above a gap of about 0.5 eV, with 1 electron between them for every 13 atoms."]}, "run_times": {"relaxation_and_ground_state": ["The learned potential PET-MAD, first guess at the structure, which DFT may not use (13 atoms): 14 s on 4 vCPUs (Intel Xeon).", "r²SCAN single point, 3 runs (13 atoms): from 6 s (100 k-points, light settings) to 27 s (50 k-points, spin-polarised) on 4 vCPUs, summing to 49 s.", "r²SCAN single point (13 atoms, 100 k-points, spin-polarised, light settings): 5 s on 16 vCPUs (AMD EPYC).", "r²SCAN relaxation (13 atoms, 5×5×5 k-mesh, 6 steps): 22 s on 4 vCPUs (Intel Xeon 6975P-C).", "r²SCAN relaxation (13 atoms, 320 k-points, 3 steps): 3 s on one H100 GPU.", "r²SCAN single point with band energies (13 atoms, 196 k-points, bands at 90 k-points): 21 s on 4 vCPUs (AMD EPYC 9R45).", "r²SCAN single point with density of states (13 atoms, 4×4×4 k-mesh, 8×8×8 k-mesh for the density of states): 13 s on 4 vCPUs (Intel Xeon 6975P-C).", "r²SCAN+SOC single point with density of states (13 atoms, 4×4×4 k-mesh, 8×8×8 k-mesh for the density of states): 3 s on one H100 GPU.", "Together these used 9.3 vCPU-minutes and 7 s of an H100."]}}